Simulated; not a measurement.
{"formula": "Ba4Sb6O19", "space_group": "I23", "property": "relaxed structure and formation energy", "method": {"name": "r²SCAN", "program": "dft", "known_error": "On oxides and halides in our tests, it missed measured formation enthalpies by 0.07 eV per atom and volumes by 1% on average. Its competing phases and elements may have used one too. Put on one zero, their energies agreed within 0.13 meV per atom in nine of ten, but about one magnetic run in fifty ended in another state."}, "notes": ["A learned potential took the relaxation's first steps, and DFT finished it. No distortion of lower symmetry was looked for, except any that an order of spins or orbitals brings, so the crystal may be unstable against one.", "The values with spin–orbit coupling rest on a further run, with no atom moved. All the others leave it out.", "The hull is built from a list of measured and predicted phases of these elements, in the same method. Most of those were relaxed by a learned potential and then loosely by DFT, which in a few left the potential's cell as it was.", "A label such as O1 counts that element's sites, in the structure's order.", "The formation energy is relative to bcc Ba, rhombohedral Sb and O₂ molecules.", "Our list of phases has no other structure of this formula, so none was compared.", "The gap in r²SCAN is typically 20 to 30% too narrow, by our tests."], "values": {"formation_energy_eV_per_atom": -2.148, "energy_above_hull_meV_per_atom": 0, "cohesive_energy_eV_per_atom": 4.82, "band_gap_eV": 1.87, "gap_is_direct": true, "least_direct_gap_eV": 1.87, "density_g_per_cm3": 6.02, "volume_Å3_per_atom": 15.05, "magnetic_order": "none", "formation_energy_with_spin_orbit_eV_per_atom": -2.139, "band_gap_with_spin_orbit_eV": 1.84, "least_direct_gap_with_spin_orbit_eV": 1.84, "dimensions_of_bonding": 3, "is_polar": false, "nearest_neighbours_Å": {"Sb–O": 1.97, "Ba–O": 2.51}, "neighbours": {"Ba": "10 O at 2.51 to 3.21 Å", "Sb": "6 O (2 at 1.97 and 4 at 2.01 Å) [SbO₆ octahedron, angles 81 to 101°]", "O1": "4 Ba at 2.51 Å", "O2": "2 Sb at 2.01 Å (99° apart) and 2 Ba at 2.88 Å", "O3": "2 Sb at 1.97 and 2.01 Å (129° apart) and 2 Ba at 2.78 and 3.21 Å"}, "shortest_distances_of_other_pairs_Å": {"Sb–Sb": 3.05, "Ba–Sb": 3.63}, "lowest_mixture_of_other_formulas": [{"formula": "BaSb2O6", "space_group": "P-31m", "share_of_atoms": 0.828, "formation_energy_eV_per_atom": -2.075, "structure_is_from": "the Materials Project"}, {"formula": "Ba4Sb2O9", "space_group": "P6_3/m", "share_of_atoms": 0.172, "formation_energy_eV_per_atom": -2.485, "structure_is_by_analogy": true}], "energy_above_that_mixture_meV_per_atom": -2}, "structure": {"cell": {"a": 9.558}, "sites": [["Ba", "8c", 0.1518, 0.1518, 0.1518], ["Sb", "12e", 0.1596, 0.5, 0], ["O", "2a", 0, 0, 0], ["O", "12d", 0.363, 0, 0], ["O", "24f", 0.0178, 0.2906, 0.6575]], "relaxed_in": "r²SCAN", "before_relaxation": {"source": "a calculated one from the Alexandria database", "space_group": "I23", "cell": {"a": 9.678}, "sites": [["Ba", "8c", 0.1517, 0.1517, 0.1517], ["Sb", "12e", 0.1593, 0.5, 0], ["O", "2a", 0, 0, 0], ["O", "12d", 0.3626, 0, 0], ["O", "24f", 0.0178, 0.2898, 0.6585]]}}, "notes_on_the_results": {"notes": ["Through its 10 O, Ba shares faces with 3 Sb, edges with 3 Ba and 3 Sb, and corners with 6 Ba and 3 Sb. Through its 6 O, Sb shares faces with 2 Ba, edges with 2 Ba and 1 Sb, and corners with 2 Ba and 4 Sb (Sb–O–Sb 129°).", "No moments survive from a start with parallel spins.", "The band gap is direct, at Γ."]}, "run_times": {"relaxation_and_ground_state": ["The learned potential PET-MAD, first guess at the structure, which DFT may not use (29 atoms): 12 s on 4 vCPUs (AMD EPYC).", "r²SCAN single point, 3 runs (29 atoms): from 17 s (3×3×3 k-mesh) to 36 s (5×5×5 k-mesh) on 4 vCPUs (AMD EPYC), summing to 77 s.", "r²SCAN relaxation (29 atoms, 3×3×3 k-mesh, 5 steps): 11 s on 16 vCPUs (AMD EPYC).", "r²SCAN single point with band energies (29 atoms, 3×3×3 k-mesh, bands at 25 k-points): 17 s on 16 vCPUs (AMD EPYC).", "r²SCAN single point with band energies (29 atoms, 3×3×3 k-mesh, bands at 2 k-points): 19 s on 4 vCPUs (AMD EPYC).", "r²SCAN+SOC single point with band energies (29 atoms, 3×3×3 k-mesh, bands at 6 k-points): 25 s on 16 vCPUs (AMD EPYC).", "Together these used 21 vCPU-minutes."]}}